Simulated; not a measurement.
{"formula": "SnAs2O4", "space_group": "P2_1/c", "property": "band gap under pressure", "method": {"name": "r²SCAN, from cells of slightly less and more volume with the shape and atoms relaxed, at 0 K", "program": "dft", "known_error": "In our tests of r²SCAN on nine mostly stiff crystals without moments, the gap's dE/d ln V was on average 1.0 eV from the measured one and its dE/dP 7 meV per GPa, though a soft crystal's error per GPa can be many times that."}, "notes": ["The slopes leave out spin–orbit coupling, which can change them.", "The remaining notes are on the crystal's structure and ground state.", "The gap in r²SCAN is typically 20 to 30% too narrow, by our tests."], "structure": {"cell": {"a": 7.123, "b": 11.925, "c": 6.046, "beta": 112.58}, "sites": [["Sn", "4e", 0.0084, 0.1614, 0.0778], ["As", "4e", 0.2905, 0.0875, 0.7112], ["As", "4e", 0.3767, 0.643, 0.0085], ["O", "4e", 0.1753, 0.1977, 0.5116], ["O", "4e", 0.1785, 0.7276, 0.8163], ["O", "4e", 0.2149, 0.524, 0.9913], ["O", "4e", 0.4504, 0.5988, 0.7655]], "relaxed_in": "r²SCAN", "starting_structure": "a guess, made by putting other elements into another crystal's structure, and relaxing or resizing it with learned potentials"}, "values": {"gap_slope_with_pressure_meV_per_GPa": -172, "gap_slope_with_log_volume_eV": 2.87, "least_direct_gap_slope_with_log_volume_eV": 2.52, "hydrostatic_bulk_modulus_GPa": 16.6}, "ground_state": {"method": "r²SCAN", "program": "dft", "energy_above_hull_meV_per_atom": 93, "band_gap_eV": 2.89, "band_gap_with_spin_orbit_eV": 2.88, "magnetic_order": "none"}, "notes_on_the_results": {"notes": ["With 2% less and more volume (steps of 0.02 in ln V), and the shape and atoms relaxed, the pressure changes by +0.36 and −0.30 GPa, which is a bulk modulus of 16.6 GPa. Each 1% of volume changes a by 0.24%, b by 0.31% and c by 0.42%, and the angles too.", "The r²SCAN gap changes by −57 meV when squeezed and by +58 meV when stretched, so dE/d ln V is 2.87 eV and dE/dP is −172.3 meV per GPa.", "The least direct gap changes by −48 meV when squeezed and by +52 meV when stretched, so its dE/d ln V is 2.52 eV and its dE/dP is −151.7 meV per GPa."]}, "run_times": {"this_property": ["r²SCAN relaxation in a fixed cell, 7 runs (28 atoms, 90 k-points): from 38 s (3 steps) to 88 s (7 steps) on 16 vCPUs (Intel Xeon), summing to 7.8 min.", "r²SCAN single point with band energies, 3 runs (28 atoms): from 18 s to 21 s (both of those: 24 k-points, bands at 29 k-points) on 16 vCPUs (Intel Xeon), summing to 59 s.", "Together these used 2.3 vCPU-hours."]}}